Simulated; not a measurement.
{"formula": "Cs2CoTeO6", "space_group": "C2/m", "property": "magnetic ground state among collinear orders", "method": {"name": "r²SCAN+U (U = 2.3 eV on Co)", "program": "dft", "known_error": "On oxides and halides with a U in our tests, it told rightly whether a magnet has a net moment or is an antiferromagnet in 158 of 184, missed measured ordered moments by 0.3 μB on average, and gave an order to 10 of 11 that really have none. Its competing phases and elements may have used any of our builds. Put on one zero, their energies agreed within 0.13 meV per atom in nine of ten, but about one magnetic run in fifty ended in another state."}, "notes": ["The moments are spins alone, and a site's is that within a sphere whose radius is about 0.4 of its atom's shortest bond.", "A label such as O1 counts that element's sites, in the structure's order.", "The values with spin–orbit coupling rest on a further run, with no atom moved and the spins started along c. All the others leave it out.", "In our tests on oxides, the gap in r²SCAN with a U missed measured ones by 0.5 eV on average, and was about as often too wide as too narrow.", "With a U, an order of the d orbitals can distort a crystal far more than it really does."], "caution": "Some of these results are doubtful; see the notes after them.", "values": {"magnetic_order": "ferromagnetic", "kind_of_order_is_decided_in_this_method": false, "net_moment_μB_per_formula_unit": 1.0, "magnetisation_T": 0.063, "site_moments_μB": {"Co": 1.08, "O1": -0.05}, "with_spin_orbit": {"sizes_of_spin_moments_μB": {"Co": 1.08}, "net_spin_moment_μB_per_formula_unit": 1.0}, "without_it_on_the_same_k_points": {"sizes_of_spin_moments_μB": {"Co": 1.08}, "net_spin_moment_μB_per_formula_unit": 1.0}, "list_of_orders": [{"order": "spins opposed in none of the Co–Co pairs at 5.10 Å and 2/3 at 6.46 Å", "energy_meV_per_magnetic_atom": -0.1}, {"order": "spins opposed in none of the Co–Co pairs at 5.10 Å and 1/3 at 6.46 Å", "energy_meV_per_magnetic_atom": 0.0}, {"order": "parallel spins", "energy_meV_per_magnetic_atom": 0}, {"order": "spins opposed in all of the Co–Co pairs at 5.10 Å and 2/3 at 6.46 Å", "energy_meV_per_magnetic_atom": 0.4}]}, "structure": {"cell": {"a": 11.197, "b": 6.448, "c": 5.097, "beta": 90.1}, "sites": [["Cs", "4i", 0.3327, 0, 0.7993], ["Co", "2a", 0, 0, 0], ["Te", "2c", 0, 0, 0.5], ["O", "4i", 0.1298, 0, 0.2517], ["O", "8j", 0.0639, 0.1938, 0.758]], "relaxed_in": "r²SCAN+U (U = 2.3 eV on Co)", "starting_structure": "a calculated one from the Alexandria database"}, "ground_state": {"method": "r²SCAN+U", "program": "dft", "energy_above_hull_meV_per_atom": 41}, "notes_on_the_results": {"notes": ["By their coarse meshes of k-points, the list's energies can be several meV off.", "The lowest orders that were compared lie within 1 meV per magnetic atom of each other, so in this method the crystal would order only below about 10 K, if at all, unless other pairs of spins couple more strongly.", "The crystal's structure is within 0.1 Å of space group P-3m1.", "The crystal's relaxation began in space group P-3m1 with 10 atoms in the primitive cell, and didn't keep that symmetry.", "The magnetic order is undecided, since the lowest states are too close to rank with confidence. One of them has opposed spins and no net moment, and the values are for another.", "No state is clearly lower than this one, of those found from 14 collinear starts. The list's distances and energies, per Co, are from rougher runs with fewer k-points, on the structure relaxed from parallel spins. With the full k-points, and relaxed only where that promised a gain, the best other state lies 0.1 meV per Co lower. That is so slight that parallel spins are shown by convention. In the rougher runs, an opposed order at +0.5 meV per Co has a gap in r²SCAN+U that is 0.05 eV narrower than parallel spins'. The list leaves out further states, from +0.5 up.", "The electrons with a U may settle in several states, and this is the lowest that a search found in this cell. The orbitals with a U have less symmetry than the starting structure, and the atoms were free to follow. A run that starts from free atoms' orbitals, with high parallel spins, ends instead in a metal with moments of 2.5 μB. That lies 103 meV per atom above the lowest state that a search of the orbitals finds, with both on a starting guess that a learned potential had relaxed and DFT hadn't."]}}